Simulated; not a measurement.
{"formula": "Cu3Co3Te2O12", "space_group": "I2_13", "property": "orbital make-up of the electronic states", "method": {"name": "r²SCAN+U (U = 3 eV on Cu and 2.3 eV on Co), with Löwdin's projections of the states", "program": "our DFT code", "known_error": "In our tests on eleven compounds of Cr to Ni, VASP's U, which acts on other orbitals than our DFT code's, gave the d states 1 to 9 points more of the valence edge, in one made the lowest empty state another band's, and moved the d states' centre up by up to 0.4 eV and the anion's p down by up to 0.6 in the five where those were compared, while another choice of orbitals often changes a share by 10 to 60% of itself."}, "notes": ["Our DFT code projects the states on free atoms' orbitals, made orthogonal by Löwdin's method, and our own script averages over energy, so counts and shares are approximate.", "A shell's centre is the mean energy of the middle 80% of its filled states, over all its element's atoms, and its marks are the means around their 10% and 90% points. Its count includes its share of the bonds, so a formally empty shell has one too.", "What a shell has below the lowest energy that is counted, as in the 2s bands of N, O and F, is left out, so its count can be short.", "Energies are from the valence-band top, and states are counted down to −12 eV, or −17 for Te 5s. A shell may have gaps between its marks, so its centre is a mean and needn't be a level. Weight in a distant band can pull a mark far out, and the centre too.", "The U lowers the filled states of the shell that it acts on and raises the empty ones, so these figures depend on its size.", "The shares of the highest filled and the lowest empty state are means over any states that are degenerate with them. Those within 0.3 eV can differ, since a flatter band nearby can outweigh that state.", "The rest of the states lies in shells that aren't named, such as most elements' outer s, or in no orbital, as between the atoms. Most metals' empty p shells aren't projected on, so their neighbours' counts and shares take in part of that weight.", "These states are calculated without spin–orbit coupling, which would split Te 5p.", "The remaining notes are on the crystal's structure and ground state.", "In our tests on ten oxides and oxychlorides of divalent Cu, the gap in r²SCAN with a U missed measured ones by 0.4 eV on average, and was from 1.0 too narrow to 0.4 too wide.", "r²SCAN+U can choose the wrong magnetic order, or give one to a crystal that really has none.", "Where Cu is beyond divalent, the gap and the moments can be false: r²SCAN with a U gave both to LaCuO₃, whose films are paramagnetic metals (Wang et al., arXiv:2504.07369, 2025)."], "caution": "The crystal's structure or ground state is in some doubt; see the notes after the results.", "values": {"filled_shells": {"Cu 3d": {"electrons_per_atom": 9.2, "centre_eV": -3.61, "lower_mark_eV": -5.8, "upper_mark_eV": -1.6}, "Co 3d": {"electrons_per_atom": 7.2, "centre_eV": -2.67, "lower_mark_eV": -5.2, "upper_mark_eV": -0.4}, "Te 5s": {"electrons_per_atom": 0.7, "centre_eV": -10.44, "lower_mark_eV": -10.7, "upper_mark_eV": -7.2}, "Te 5p": {"electrons_per_atom": 1.3, "centre_eV": -6.32, "lower_mark_eV": -7.2, "upper_mark_eV": -2.9}, "O 2p": {"electrons_per_atom": 5.1, "centre_eV": -3.52, "lower_mark_eV": -6.7, "upper_mark_eV": -0.9}}, "shares_within_0.3_eV_of_the_valence_band_top_percent": {"O 2p": 52, "Co 3d": 41, "Cu 3d": 5, "the rest": 2}, "shares_within_0.3_eV_of_the_conduction_band_bottom_percent": {"Cu 3d": 65, "O 2p": 25, "Te 5s": 2, "Co 3d": 1, "Te 5p": 1, "the rest": 6}, "shares_of_the_highest_filled_state_percent": {"O 2p": 48, "Co 3d": 44, "Cu 3d": 6, "the rest": 2}, "shares_of_the_lowest_empty_state_percent": {"Cu 3d": 66, "O 2p": 22, "Te 5s": 3, "Co 3d": 1, "Te 5p": 1, "the rest": 7}, "other_spins_edge_below_the_valence_band_top_eV": 0.01, "other_spins_edge_above_the_conduction_band_bottom_eV": 0.01, "top_and_bottom_have_opposite_spins": true}, "structure": {"cell": {"a": 9.59}, "sites": [["Cu", "12b", 0.4697, 0, 0.25], ["Co", "12b", 0.9646, 0, 0.25], ["Te", "8a", 0.254, 0.254, 0.254], ["O", "24c", 0.1078, 0.3759, 0.8265], ["O", "24c", 0.114, 0.1288, 0.3328]], "relaxed_in": "r²SCAN+U (U = 3 eV on Cu and 2.3 eV on Co)", "starting_structure": "a calculated one from the Materials Project"}, "ground_state": {"method": "r²SCAN+U", "program": "our DFT code", "energy_above_hull_meV_per_atom": 4, "magnetic_order": "ferrimagnetic"}, "notes_on_the_results": {"notes": ["The remaining notes are on the crystal's structure and ground state.", "The electrons with a U may settle in several states, and this is the lowest that a search found in this cell."]}, "run_times": {"this_property": ["Our DFT code, r²SCAN+U single point with density of states (40 atoms, 4×4×4 k-mesh, 8×8×8 k-mesh for the density of states, spin-polarised): 17 min on 16 vCPUs (Intel Xeon)."]}}